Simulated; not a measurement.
{"formula": "Ta3V(PO4)6", "space_group": "P1", "property": "magnetic ground state among collinear orders", "method": {"name": "r²SCAN+U (U = 1 eV on V)", "program": "dft", "known_error": "On oxides and halides with a U in our tests, it told rightly whether a magnet has a net moment or is an antiferromagnet in 158 of 184, missed measured ordered moments by 0.3 μB on average, and gave an order to 10 of 11 that really have none. Its competing phases and elements may have used one too. Put on one zero, their energies agreed within 0.13 meV per atom in nine of ten, but about one magnetic run in fifty ended in another state."}, "notes": ["The moments are spins alone, and a site's is that within a sphere whose radius is about 0.4 of its atom's shortest bond.", "The values with spin–orbit coupling rest on a further run, with no atom moved and the spins started along c. All the others leave it out.", "In our tests on oxides, the gap in r²SCAN with a U missed measured ones by 0.5 eV on average, and was about as often too wide as too narrow.", "With a U, an order of the d orbitals can distort a crystal far more than it really does."], "caution": "Some of these results are doubtful; see the notes after them.", "structure": {"cell": {"a": 8.638, "b": 8.641, "c": 8.936, "alpha": 61.14, "beta": 61.14, "gamma": 60.02}, "sites": [["Ta", "1a", 0, 0, 0], ["Ta", "1a", 0.2139, 0.2167, 0.3543], ["Ta", "1a", 0.7155, 0.7182, 0.8493], ["V", "1a", 0.5013, 0.5, 0.4969], ["P", "1a", 0.1117, 0.3924, 0.6738], ["P", "1a", 0.3251, 0.8847, 0.1815], ["P", "1a", 0.3905, 0.8224, 0.6748], ["P", "1a", 0.6085, 0.3269, 0.1808], ["P", "1a", 0.8204, 0.1133, 0.6739], ["P", "1a", 0.8835, 0.6086, 0.1829], ["O", "1a", 0.0001, 0.1242, 0.51], ["O", "1a", 0.0579, 0.4272, 0.2065], ["O", "1a", 0.0667, 0.2273, 0.8425], ["O", "1a", 0.1171, 0.3671, 0.5117], ["O", "1a", 0.1422, 0.9412, 0.1472], ["O", "1a", 0.2292, 0.8598, 0.8469], ["O", "1a", 0.2896, 0.4022, 0.6505], ["O", "1a", 0.3091, 0.0555, 0.2109], ["O", "1a", 0.3445, 0.7108, 0.3404], ["O", "1a", 0.36, 0.0065, 0.5155], ["O", "1a", 0.3991, 0.6609, 0.6483], ["O", "1a", 0.4249, 0.3091, 0.2116], ["O", "1a", 0.4903, 0.8617, 0.0071], ["O", "1a", 0.5723, 0.7864, 0.6998], ["O", "1a", 0.6077, 0.3447, 0.3392], ["O", "1a", 0.6375, 0.4941, 0.0081], ["O", "1a", 0.6531, 0.2888, 0.6557], ["O", "1a", 0.7141, 0.5992, 0.3466], ["O", "1a", 0.7698, 0.1455, 0.144], ["O", "1a", 0.7862, 0.9409, 0.7003], ["O", "1a", 0.8548, 0.6413, 0.0113], ["O", "1a", 0.8649, 0.0646, 0.8421], ["O", "1a", 0.9374, 0.7718, 0.1469], ["O", "1a", 0.9403, 0.5721, 0.703]], "relaxed_in": "r²SCAN+U (U = 1 eV on V)", "starting_structure": "a guess, made by putting other elements into another crystal's structure, and relaxing or resizing it with learned potentials"}, "values": {"magnetic_order": "ferromagnetic", "kind_of_order_is_decided_in_this_method": false, "net_moment_μB_per_formula_unit": 2.0, "magnetisation_T": 0.049, "site_moments_μB": {"V": 1.55}, "with_spin_orbit": {"sizes_of_spin_moments_μB": {"V": 1.55}, "net_spin_moment_μB_per_formula_unit": 2.0}, "without_it_on_the_same_k_points": {"sizes_of_spin_moments_μB": {"V": 1.55}, "net_spin_moment_μB_per_formula_unit": 2.0}}, "ground_state": {"method": "r²SCAN+U", "program": "dft", "energy_above_hull_meV_per_atom": 0}, "notes_on_the_results": {"notes": ["The crystal's structure is within 0.1 Å of space group R3.", "The crystal's relaxation began in space group R3 with 34 atoms in the primitive cell, and didn't keep that symmetry.", "The magnetic order is undecided, since the lowest states are too close to rank with confidence. One of them has opposed spins and no net moment, and the values are for another. The spins lie 8.6 Å or more apart and hardly couple, so they would be paramagnetic at all but the lowest temperatures.", "This is the lowest state found from nine collinear starts. With the full k-points, and relaxed only where that promised a gain, the best other state, in which the share of V–V pairs that are opposed is none at 8.64 Å and all at 8.94 Å, lies within 0.1 meV per V of it.", "The electrons with a U may settle in several states, and this is the lowest that a search found in this cell. The orbitals with a U have less symmetry than the starting structure, and the atoms were free to follow. A run that starts from free atoms' orbitals, with high parallel spins, ends instead in a metal. That lies 13 meV per atom above the lowest state that a search of the orbitals finds, with both on a starting guess that a learned potential had relaxed and DFT hadn't."]}}